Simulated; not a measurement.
{"formula": "Ca3Pd4Al7", "space_group": "C2/m", "property": "relaxed structure and formation energy", "method": {"name": "r²SCAN", "program": "dft", "known_error": "On alloys and other crystals with few anions or none in our tests, it missed measured formation enthalpies by 0.05 eV per atom and volumes by 1.5% on average. Its competing phases and elements may have used any of our builds. Put on one zero, their energies agreed within 0.13 meV per atom in nine of ten, but about one magnetic run in fifty ended in another state."}, "notes": ["A learned potential took the relaxation's first steps, and DFT finished it. No distortion of lower symmetry was looked for, except any that an order of spins or orbitals brings, so the crystal may be unstable against one.", "The hull is built from a list of measured and predicted phases of these elements, in the same method. Most of those were relaxed by a learned potential and then loosely by DFT, which in a few left the potential's cell as it was.", "In our tests the cohesive energies of 22 transition metals missed by 0.4 eV per atom on average, and a compound carries its elements' errors in proportion.", "The states at the Fermi level are averaged over about 0.1 eV.", "A label such as Ca1 counts that element's sites, in the structure's order.", "The formation energy is relative to fcc Ca, fcc Pd (ferromagnetic in r²SCAN, unlike the real metal; the moments lower that metal by about 10 meV per Pd atom) and fcc Al.", "Our list of phases has no other structure of this formula, so none was compared."], "values": {"formation_energy_eV_per_atom": -0.695, "energy_above_hull_meV_per_atom": 52, "cohesive_energy_eV_per_atom": 4.11, "band_gap_eV": 0.0, "states_at_fermi_level_per_eV_per_atom": 0.34, "unenhanced_sommerfeld_coefficient_mJ_per_K2_per_mol_of_atoms": 0.81, "density_g_per_cm3": 4.67, "volume_Å3_per_atom": 18.65, "magnetic_order": "none", "dimensions_of_bonding": 3, "is_polar": false, "nearest_neighbours_Å": {"Pd–Al": 2.52, "Ca–Pd": 2.95}, "neighbours": {"Ca1": "6 Pd (2 at 2.95 and 4 at 3.29 Å) and 10 Al (2 at 3.28, 4 at 3.47 and 4 at 3.50 Å)", "Ca2": "4 Pd (2 at 3.02 and 2 at 3.11 Å) and 10 Al at 3.10 to 3.31 Å", "Pd1": "6 Al (3 at 2.61, 2 at 2.63 and 1 at 2.64 Å) and 3 Ca (1 at 2.95 and 2 at 3.11 Å)", "Pd2": "5 Al at 2.52 to 2.72 Å and 4 Ca (2 at 3.02 and 2 at 3.29 Å)", "Al1": "2 Pd at 2.61 Å, 6 Al (2 at 2.79 and 4 at 2.91 Å) and 4 Ca at 3.31 Å [distorted cuboctahedron]", "Al2": "3 Pd (2 at 2.55 and 1 at 2.66 Å), 3 Al (1 at 2.79 and 2 at 2.84 Å) and 4 Ca (2 at 3.15, 1 at 3.18 and 1 at 3.28 Å)", "Al3": "4 Pd (2 at 2.61, 1 at 2.64 and 1 at 2.72 Å), 3 Al (1 at 2.77 and 2 at 3.17 Å) and 5 Ca (2 at 3.10, 1 at 3.17 and 2 at 3.47 Å)", "Al4": "3 Pd (1 at 2.52 and 2 at 2.63 Å), 5 Al (1 at 2.77, 2 at 2.84 and 2 at 2.91 Å) and 4 Ca (1 at 3.12, 1 at 3.26 and 2 at 3.50 Å)"}, "shortest_distances_of_other_pairs_Å": {"Ca–Ca": 3.92, "Pd–Pd": 3.94}, "lowest_mixture_of_other_formulas": [{"formula": "CaPdAl2", "space_group": "Cmcm", "share_of_atoms": 0.571, "formation_energy_eV_per_atom": -0.702, "structure_is_by_analogy": true}, {"formula": "CaPd2Al3", "space_group": "P6/mmm", "share_of_atoms": 0.429, "formation_energy_eV_per_atom": -0.808}], "energy_above_that_mixture_meV_per_atom": 52}, "structure": {"cell": {"a": 15.502, "b": 4.301, "c": 9.442, "beta": 123.96}, "sites": [["Ca", "2a", 0, 0, 0], ["Ca", "4i", 0.3047, 0, 0.3028], ["Pd", "4i", 0.1139, 0, 0.8328], ["Pd", "4i", 0.3357, 0, 0.7087], ["Al", "2c", 0, 0, 0.5], ["Al", "4i", 0.1474, 0, 0.4182], ["Al", "4i", 0.3169, 0, 0.9783], ["Al", "4i", 0.4966, 0, 0.7038]], "relaxed_in": "r²SCAN", "before_relaxation": {"source": "a calculated one from the Alexandria database", "space_group": "C2/m", "cell": {"a": 15.581, "b": 4.337, "c": 9.474, "beta": 124.04}, "sites": [["Ca", "2a", 0, 0, 0], ["Ca", "4i", 0.3047, 0, 0.3026], ["Pd", "4i", 0.1146, 0, 0.8339], ["Pd", "4i", 0.3374, 0, 0.7114], ["Al", "2c", 0, 0, 0.5], ["Al", "4i", 0.1495, 0, 0.4203], ["Al", "4i", 0.3171, 0, 0.9775], ["Al", "4i", 0.4968, 0, 0.7019]]}}, "notes_on_the_results": {"notes": ["The relaxed crystal is itself among the listed phases, one from Alexandria.", "No lower state came from starting with parallel or opposed spins."]}, "run_times": {"relaxation_and_ground_state": ["The learned potential PET-MAD, first guess at the structure, which DFT may not use (14 atoms): 15 s on 4 vCPUs (AMD EPYC).", "r²SCAN single point, 3 runs (14 atoms): from 13 s (144 k-points, light settings) to 16 s (40 k-points, spin-polarised) on 4 vCPUs (AMD EPYC), summing to 43 s.", "r²SCAN single point, 9 runs: from 7 s (14 atoms, 160 k-points, light settings) to 25 s (28 atoms, 72 k-points, spin-polarised, light settings) on 16 vCPUs (AMD EPYC), summing to 2.0 min.", "r²SCAN relaxation, 2 runs (14 atoms): 11 s (144 k-points, 4 steps) and 16 s (400 k-points, 3 steps) on 16 vCPUs (AMD EPYC).", "r²SCAN single point with band energies (14 atoms, 189 k-points, bands at 270 k-points): 19 s on 16 vCPUs (AMD EPYC).", "Together these used 49 vCPU-minutes."]}}